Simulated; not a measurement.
{"formula": "Y5Pb3", "space_group": "P6_3/mcm", "property": "relaxed structure and ground state", "method": {"name": "MS2", "program": "VASP 6.6.1", "in_general": "The crystal is relaxed with density functional theory in VASP, a plane-wave PAW code, using MS2, a meta-GGA functional, with spin. DFT starts from a learned potential's guess (PET-MAD or PET-OMat) where that lies near the starting structure, and from the starting structure too where the guess goes far. A few collinear magnetic orders are tried wherever a moment survives, and the relaxation keeps the starting symmetry unless such an order lowers it. All this is at 0 K, for perfectly ordered crystals, without zero-point energy, spin–orbit coupling, a Hubbard U or long-range dispersion forces. VASP gives the energies, forces and stresses, and our own optimiser moves the atoms and the cell, with the stress corrected for the finite cutoff. In our tests, runs on one structure settled in states up to 0.17 eV per atom apart, and volumes were up to 8% too small."}, "structure": {"cell": {"a": 8.997, "c": 6.603}, "sites": [["Y", "4d", "1/3", "2/3", 0], ["Y", "6g", 0.2386, 0, 0.25], ["Pb", "6g", 0.6047, 0, 0.25]], "relaxed_in": "MS2", "starting_structure": "a calculated one from the Materials Project", "before_relaxation": {"space_group": "P6_3/mcm", "cell": {"a": 9.034, "c": 6.658}, "sites": [["Y", "4d", "1/3", "2/3", 0], ["Y", "6g", 0.2389, 0, 0.25], ["Pb", "6g", 0.6065, 0, 0.25]]}}, "values": {"volume_Å3_per_atom": 28.93, "density_g_per_cm3": 7.65, "formation_energy_eV_per_atom": -0.695, "band_gap_eV": 0.0, "magnetic_order": "none"}, "notes_on_the_results": {"notes": ["Relaxed Y₅Pb₃: space group P6_3/mcm, 16 atoms in the primitive cell, 28.93 Å³ per atom, 7.65 g/cm³", "Neighbours: Y1 has 6 Pb at 3.22 Å and 8 Y (2 at 3.30 and 6 at 3.87 Å). Y2 has 5 Pb (2 at 3.10, 1 at 3.29 and 2 at 3.59 Å) and 10 Y (2 at 3.72, 4 at 3.87 and 4 at 3.94 Å). Pb has 9 Y at 3.10 to 3.59 Å and 2 Pb at 3.80 Å.", "Formation energy: −0.695 eV per atom, from hcp Y (space group P6_3/mmc, ferromagnetic in MS2, unlike the real metal) and fcc Pb (space group Fm-3m).", "Magnetism: no moments. No lower state came from starting with parallel spins.", "Band gap (MS2): none, so it is a metal. The density of states at the Fermi level, averaged over about 0.1 eV, is 0.56 per eV per atom."]}, "run_times": {"this_calculation": ["VASP, MS2 single point, 3 runs (16 atoms, light settings): from 4.9 min (80 k-points) to 79 min (80 k-points, spin-polarised) on 4 vCPUs (AMD EPYC), summing to 93 min.", "VASP, MS2 single point (16 atoms, 150 k-points): 8.2 min on 16 vCPUs (AMD EPYC).", "The learned potential PET-OMat, finite-difference Hessian to precondition DFT's relaxation (16 atoms): 9 s on 4 vCPUs (AMD EPYC).", "VASP, MS2 relaxation (16 atoms, 80 k-points, 4 steps): 22 min on 16 vCPUs (AMD EPYC).", "VASP, MS2 single point with band energies (16 atoms, 150 k-points, bands at 35 k-points): 9.8 min on 16 vCPUs (AMD EPYC).", "Together these used 17 vCPU-hours."]}}